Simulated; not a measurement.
{"formula": "C8H4F3N", "space_group": "P2_1/c", "property": "refractive index and optical absorption", "method": {"name": "r²SCAN+rVV10 by independent particles, moved to HSE06's gap, without excitons, local fields, phonons or spin–orbit coupling", "program": "dft", "known_error": "In our tests on three crystals of molecules or rare-gas atoms the refractive index was 6 to 9% too high, partly because their relaxed cells are denser than the measured ones."}, "notes": ["Local fields, which are strong in a molecule or a molecular ion, would lower the index most along its bonds, and can halve the birefringence.", "The onsets rest on HSE06's gap, which is too narrow in such crystals, and leave out excitons, which lower a real edge and so take back much of that error, or reverse it. In our two tests, that gap lay 0.3 and 0.4 eV above the measured edge of absorption.", "Coordinates of k are in the reciprocal axes of the conventional cell.", "The remaining notes are on the crystal's structure and ground state.", "In a crystal of molecules, the gap in r²SCAN+rVV10 was typically 35 to 45% narrower than by G₀W₀ in our tests."], "values": {"refractive_index_at_long_wavelengths": 1.72, "electronic_permittivity": 2.95, "refractive_index_at_589_nm": 1.76, "refractive_index_at_589_nm_by_polarisation": {"nearly perpendicular to the bc plane": 1.54, "along b": 1.81, "at 7° from c": 1.92}, "birefringence_at_long_wavelengths": 0.333, "birefringence_at_589_nm": 0.376, "abbe_number": 21, "onset_of_direct_absorption_at_1_per_μm_eV": 4.78, "onset_above_band_gap_eV": 0.01, "onset_of_direct_absorption_at_10_per_μm_eV": 4.86, "direct_absorption_at_589_nm_per_μm": 0, "efficiency_of_an_ideal_solar_cell_0.5_μm_thick_by_direct_absorption_percent": 0.0}, "structure": {"cell": {"a": 7.926, "b": 5.893, "c": 15.403, "beta": 109.05}, "sites": [["C", "4e", 0.1589, 0.2392, 0.071], ["C", "4e", 0.1654, 0.1869, 0.4162], ["C", "4e", 0.2034, 0.1166, 0.5075], ["C", "4e", 0.2115, 0.0487, 0.3549], ["C", "4e", 0.2838, 0.5937, 0.037], ["C", "4e", 0.2931, 0.6593, 0.8847], ["C", "4e", 0.3274, 0.7315, 0.9747], ["C", "4e", 0.3415, 0.6936, 0.317], ["H", "4e", 0.0982, 0.1528, 0.894], ["H", "4e", 0.1837, 0.1012, 0.2842], ["H", "4e", 0.3106, 0.6482, 0.1074], ["H", "4e", 0.3877, 0.6049, 0.4966], ["N", "4e", 0.1241, 0.1209, 0.1226], ["F", "4e", 0.1957, 0.6113, 0.2517], ["F", "4e", 0.4359, 0.6915, 0.7728], ["F", "4e", 0.4404, 0.5131, 0.3572]], "relaxed_in": "r²SCAN+rVV10", "starting_structure": "a measured one from the Crystallography Open Database"}, "ground_state": {"method": "r²SCAN+rVV10", "program": "dft", "energy_above_hull_meV_per_atom": 314, "magnetic_order": "none"}, "notes_on_the_results": {"notes": ["Every transition is moved up by 0.78 eV, which makes the least direct gap 4.78 eV, as in HSE06. That is also its band gap, to within 0.02 eV.", "The transition across r²SCAN+rVV10's least direct gap, at a point near k = (0.5, 0.36, 0), is weak: its Kane energy 2|p|²/m is 0.31 eV, as a mean over polarisations. That is summed over the 2 transitions within about 0.03 eV of the lowest. The first transition at that point whose mean Kane energy is 1 eV or more lies 0.12 eV higher. But absorption is strong just above that gap, so the transition across the least direct gap doesn't describe the edge.", "Some polarisation reaches 1 per μm at 4.78 eV, and at 4.97 eV all of them do, a spread of 0.19 eV. The first polarisation lies at 34° from c and the last at 50° from a, 87° apart.", "Up to 12 eV, the mean ε₂, smoothed by 0.1 eV, has peaks of 6.1 at 5.4 eV, 3.5 at 6.2 eV, 3.1 at 9.0 eV and 1.2 at 10.7 eV.", "The remaining notes are on the crystal's structure and ground state.", "Its volume ends 7% smaller than in the measured structure from which it began. The calculation leaves out thermal and zero-point expansion."]}, "run_times": {"this_property": ["HSE06 single point with band energies (64 atoms, 8 k-points, bands at 6 k-points): 40 s on 16 vCPUs (Intel Xeon).", "r²SCAN+rVV10 single point with independent-particle optics (64 atoms, 32 k-points, 16-point k-mesh for the optics, 284 bands, k·p interpolation between the k-points): 45 s on 16 vCPUs (AMD EPYC).", "r²SCAN+rVV10 single point with independent-particle optics (64 atoms, 32 k-points, 1 k-point for the optics, 99 empty bands): 44 s on 16 vCPUs (Intel Xeon).", "Together these used 34 vCPU-minutes."]}}